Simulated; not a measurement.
{"formula": "Zn4(P2S6)3", "space_group": "C2/m", "property": "surface energy and band edges", "of": {"face": "(0 0 1)", "termination": "3 S, with 2 S at 0.58 Å beneath it as cut"}, "method": {"name": "r²SCAN+rVV10 on a slab, with HSE06 for the band edges that are marked so", "program": "dft", "known_error": "In our tests on ten faces, ionisation energies were on average 0.4 eV off in HSE06 and 0.8 in r²SCAN, and up to 1.1 and 1.7 too low (MgO), and seven faces' affinities 0.3 and 0.4 eV off on average, and up to 0.9 and 1.2; the surface energy is untested."}, "notes": ["Layers, chains or molecules can stay where the learned potential left them, with forces under the limit, so the outer atoms' moves are unsure.", "The cut breaks no bond between nearest neighbours.", "The slab is bare and stoichiometric. A learned potential (PET-OMat) chose its cut and starting positions, from which r²SCAN+rVV10 relaxed it, with its middle held. A reconstruction may have been missed.", "The remaining notes are on the crystal's structure and ground state.", "The gap in r²SCAN+rVV10 is typically 20 to 30% too narrow, by our tests."], "structure": {"cell": {"a": 18.169, "b": 10.608, "c": 6.531, "beta": 95.74}, "sites": [["Zn", "8j", 0.1255, 0.1738, 0.1751], ["P", "4i", 0.0241, 0, 0.8495], ["P", "4i", 0.2805, 0, 0.1228], ["P", "4i", 0.3751, 0, 0.7923], ["S", "4i", 0.0733, 0, 0.3441], ["S", "4i", 0.2583, 0, 0.7954], ["S", "4i", 0.3966, 0, 0.119], ["S", "8j", 0.0804, 0.1621, 0.829], ["S", "8j", 0.0842, 0.3498, 0.3419], ["S", "8j", 0.2474, 0.3383, 0.7469]], "relaxed_in": "r²SCAN+rVV10", "starting_structure": "a measured one from the Crystallography Open Database", "slab": {"atoms": 84, "thickness_A": 19.5, "surface_cell": {"a": 10.61, "b": 10.52, "gamma": 120.3}}}, "values": {"surface_energy_J_per_m2": 0.13, "cleavage_energy_meV_per_A2": 15.8, "ionisation_energy_eV": 6.28, "electron_affinity_eV": 4.31, "ionisation_energy_hse06_eV": 6.71, "electron_affinity_hse06_eV": 3.94, "gap_at_face_eV": 1.97, "tensile_surface_stress_averaged_over_directions_N_per_m": 0.0, "outer_atoms_move_out_from_slab_middle_A": {"S": 0.05}}, "ground_state": {"method": "r²SCAN+rVV10", "program": "dft", "energy_above_hull_meV_per_atom": 0, "magnetic_order": "none"}, "run_times": {"this_property": ["The learned potential PET-OMat, first guess at the structure, which DFT may not use (28 atoms): 14 s on 4 vCPUs (Intel Xeon).", "The learned potential PET-OMat, screening and relaxations of candidate slabs, 4 runs: from 2.4 min (at most 128 atoms, 1 face) to 7.4 min (at most 128 atoms, 14 faces) on 16 vCPUs, summing to 19 min.", "r²SCAN+rVV10 relaxation in a fixed cell, 5 runs (4 k-points, cell with vacuum): from 34 s (56 atoms, 8 steps) to 1.7 min (112 atoms, 5 steps) on 16 vCPUs (AMD EPYC), summing to 5.2 min.", "r²SCAN+rVV10 single point, 9 runs: from 9 s (28 atoms, 20 k-points) to 61 s (112 atoms, 4 k-points, cell with vacuum) on 16 vCPUs (AMD EPYC), summing to 4.1 min.", "r²SCAN+rVV10 single point (28 atoms, 16 k-points): 20 s on 4 vCPUs (AMD EPYC).", "r²SCAN+rVV10 single point with band energies, 3 runs: from 9 s (28 atoms, 30 k-points, bands at 1 k-point) to 2.3 min (112 atoms, 4 k-points, bands at 14 k-points, cell with vacuum) on 16 vCPUs (AMD EPYC), summing to 3.4 min.", "r²SCAN+rVV10 single point with band energies (28 atoms, 12 k-points, bands at 1 k-point): 15 s on 4 vCPUs (AMD EPYC).", "HSE06 single point with band energies (28 atoms, 30 k-points, bands at 2 k-points): 42 s on 32 vCPUs (AMD EPYC).", "HSE06 single point (56 atoms, 4 k-points, cell with vacuum): 36 min on 16 vCPUs (AMD EPYC).", "HSE06 single point (84 atoms, 2 k-points, cell with vacuum): 39 min on 32 vCPUs (AMD EPYC).", "Together these used 39 vCPU-hours.", "These runs were for 3 cuts of its faces together."]}}